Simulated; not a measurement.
{"formula": "Ag2MgSnSe4", "space_group": "I-4", "property": "second-order optical susceptibility", "method": {"name": "r²SCAN perturbation theory to third order, for the electrons at low frequency with the ions held, on the structure from r²SCAN+rVV10", "program": "The DFT code, with our own scripts for the figures over directions", "known_error": "The error of these figures isn't known, since our tests against measurement counted no such run."}, "notes": ["The response has local fields but no excitons, and keeps r²SCAN's own gap, which is about 0.8 eV on its k-mesh, though a mesh can miss the band edges.", "The values leave out spin–orbit coupling.", "The remaining notes are on the crystal's structure and ground state.", "r²SCAN+rVV10 puts Cu's and Ag's filled d levels too high, so such a compound's gap is typically 0.6 to 1.1 eV too narrow, and can close."], "caution": "Some of these results are doubtful; see the notes after them.", "values": {"powder_d_pm_per_V": null, "largest_d_with_pump_and_harmonic_polarised_alike_pm_per_V": null}, "structure": {"cell": {"a": 6.074, "c": 11.695}, "sites": [["Ag", "2a", 0, 0, 0], ["Ag", "2c", 0, 0.5, 0.25], ["Mg", "2b", 0, 0, 0.5], ["Sn", "2d", 0, 0.5, 0.75], ["Se", "8g", 0.2378, 0.2527, 0.6245]], "relaxed_in": "r²SCAN+rVV10", "starting_structure": "a calculated one from the Alexandria database"}, "ground_state": {"method": "r²SCAN+rVV10", "program": "dft", "energy_above_hull_meV_per_atom": 19, "magnetic_order": "none"}, "notes_on_the_results": {"notes": ["This run failed a check, so its figures are only in these notes, as calculated, and aren't given as values. The program's own bound on the numerical error of its third-order response, in r²SCAN, stayed over a quarter of the largest entry on the meshes that were tried.", "d = χ⁽²⁾/2 in pm/V, with x, y and z along a, b and c: d₁₄ = +49.1, d₃₁ = −3.38, and symmetry gives the rest.", "Kurtz and Perry's root mean square over orientations, as for a powder, is 41.6 pm/V. With the pump and its harmonic polarised alike, d reaches 56.8 pm/V, at θ = 55° from z and φ = −43° from x.", "The electrons' refractive index at low frequency is 2.709 for light polarised across c and 2.665 along it. Miller's ratio, the powder's d over the cube of the mean susceptibility of 6.26, is 0.169 pm/V.", "The k-points, the basis and the real-space grids leave an error of up to about 100% of the largest entry of χ⁽²⁾. That is the program's own bound, whose part from the k-points was 2 to 25 times the true error in our tests."]}, "run_times": {"this_property": ["r²SCAN DFPT Raman tensors and χ⁽²⁾ with their ground state, 2 runs (8 atoms): 16 min (5×5×5 k-mesh, 6×6×6 k-mesh for the field's response in a reduced basis) and 51 min (4×4×4 k-mesh, 288-point k-mesh for the field's response in a reduced basis) on 16 vCPUs (Intel Xeon)."]}}